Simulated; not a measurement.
{"formula": "Ag2MnF8", "space_group": "C2/m", "property": "magnetic ground state among collinear orders", "method": {"name": "r²SCAN+U (U = 1.7 eV on Mn)", "program": "dft", "known_error": "On oxides and halides with a U in our tests, it told rightly whether a magnet has a net moment or is an antiferromagnet in 158 of 184, missed measured ordered moments by 0.3 μB on average, and gave an order to 10 of 11 that really have none. Its competing phases and elements may have used one too. Put on one zero, their energies agreed within 0.13 meV per atom in nine of ten, but about one magnetic run in fifty ended in another state."}, "notes": ["The moments are spins alone, and a site's is that within a sphere whose radius is about 0.4 of its atom's shortest bond.", "A label such as F1 counts that element's sites, in the structure's order."], "caution": "Some of these results are doubtful; see the notes after them.", "structure": {"cell": {"a": 8.875, "b": 7.045, "c": 4.638, "beta": 94.54}, "sites": [["Ag", "4i", 0.359, 0, 0.7399], ["Mn", "2a", 0, 0, 0], ["F", "4i", 0.1242, 0, 0.7036], ["F", "4i", 0.412, 0, 0.2536], ["F", "8j", 0.1194, 0.1798, 0.1784]], "relaxed_in": "r²SCAN+U (U = 1.7 eV on Mn)", "starting_structure": "a calculated one from the Alexandria database"}, "values": {"magnetic_order": "antiferromagnetic", "kind_of_order_is_decided_in_this_method": true, "net_moment_μB_per_formula_unit": 0.0, "site_moments_μB": {"Ag": [0.52, -0.52], "Mn": [2.51, -2.51], "F1": [0.07, -0.07], "F2": [0.16, -0.16], "F3": [0.04, -0.04]}, "list_of_orders": [{"order": "the ground state's order (spins opposed in none of the Ag–Ag pairs at 3.33 Å, all at 3.48 Å, all of the Ag–Mn pairs at 3.55 Å, none at 3.88 Å and all of the Ag–Ag pairs at 4.68 Å)", "energy_meV_per_magnetic_atom": -12.2}, {"order": "spins opposed in all of the Ag–Ag pairs at 3.33 Å, all at 3.48 Å, all of the Ag–Mn pairs at 3.55 Å, half at 3.88 Å and none of the Ag–Ag pairs at 4.68 Å", "energy_meV_per_magnetic_atom": -10.5}, {"order": "spins opposed in none of the Ag–Ag pairs at 3.33 Å, all at 3.48 Å, all of the Ag–Mn pairs at 3.55 Å, all at 3.88 Å and all of the Ag–Ag pairs at 4.68 Å", "energy_meV_per_magnetic_atom": -9.4}, {"order": "Ag opposed to Mn (spins opposed in none of the Ag–Ag pairs at 3.33 Å, none at 3.48 Å, all of the Ag–Mn pairs at 3.55 Å, all at 3.88 Å and none of the Ag–Ag pairs at 4.68 Å)", "energy_meV_per_magnetic_atom": -2.0}, {"order": "parallel spins", "energy_meV_per_magnetic_atom": 0}]}, "ground_state": {"method": "r²SCAN+U", "program": "dft", "energy_above_hull_meV_per_atom": 39}, "notes_on_the_results": {"notes": ["By their coarse meshes of k-points, the list's energies can be several meV off.", "Spins are parallel out to 3.34 Å, and opposed in all of the Ag–Ag pairs at 3.48 Å and in all of the Ag–Mn pairs at 3.50 Å. The pairs that F bridges at over 140° are Ag–F–Mn at 3.90 Å (143°), all parallel; and Ag–F–Ag at 4.64 Å (157°), all opposed.", "This is the lowest state found from 17 collinear starts. The list's distances and energies, per Ag or Mn atom, are from rougher runs with fewer k-points, on the structure relaxed from parallel spins. With the two compared states relaxed and with the full k-points, this state lies 15.1 meV per Ag or Mn atom below parallel spins. The list leaves out further states, from −6.6 up.", "The crystal has moments on Ag, which has no U, and in our tests on such compounds the gap in r²SCAN+U was typically a third of HSE06's."]}}